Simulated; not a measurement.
{"formula": "MnSn2", "space_group": "I4/mcm", "property": "phonon spectrum", "method": {"name": "harmonic phonons by finite displacements in r²SCAN", "program": "The DFT code for the forces and phonopy 4.13 for the interpolation, with our own scripts for the force constants and sums", "known_error": "In our tests on crystals that r²SCAN makes magnetic metals, the highest optical frequency at Γ, without any longitudinal shift, was typically 4% from the measured one and at worst 19% (12 crystals), but it gave a stable ferromagnet (hcp Co) a large imaginary mode in two programs."}, "notes": ["The force constants are from frozen waves at 6 distinct wavevectors, on a superlattice that is at least 11 Å across.", "In its magnetic state the force constants repeat in a cell 2 times the primitive one, in which modes are counted.", "The electrons are smeared by 0.15 eV, which weakens any anomaly that comes from the Fermi surface.", "The modes are counted in a larger cell than the crystal's primitive one, and each wave holds several of the crystal's own. So Γ, the zone's boundary and a wave that doubles the cell are here the larger cell's, and no frequency counts as the crystal's value at one of those.", "The sums over the modes are given whether or not the crystal survives to each temperature, and leave out anharmonicity, thermal expansion, the electrons' part and the spins' part.", "The k-points can move a metal's low modes far: in our tests a denser mesh raised one by half in one metal, and made a large imaginary one real in another.", "An instability that the Fermi surface causes between the calculated wavevectors could be missed, as could a weak one to a uniform strain.", "The Debye temperature is that of a Debye spectrum with the same mean frequency, and can lie far from the usual one, which rests on the sound waves.", "Wavevectors q are in the reciprocal axes of the conventional cell.", "The values leave out spin–orbit coupling.", "The remaining notes are on the crystal's structure and ground state.", "r²SCAN puts grey tin, the reference for Sn, about 0.1 eV per atom too far below white tin, the metal (against the real difference in Mehl et al., arXiv:2010.07168). So a metal's formation energy can be about 0.1 eV too high for each Sn atom, as our fit to measured intermetallics also finds, with a wide scatter. That changes its energy above the hull only where elemental Sn is a competing phase.", "r²SCAN can give a metal moments that are too large, or that the real one lacks, and can choose the wrong order.", "r²SCAN's large moments on Mn made several metals' volumes over 5% too large in our tests."], "caution": "The crystal's structure or ground state is in some doubt; see the notes after the results.", "structure": {"cell": {"a": 6.733, "c": 5.577}, "sites": [["Mn", "4a", 0, 0, 0.25], ["Sn", "8h", 0.1656, 0.6656, 0]], "relaxed_in": "r²SCAN", "starting_structure": "a measured one from the Crystallography Open Database"}, "values": {"has_imaginary_modes": false, "highest_frequency_cm-1": 224, "dispersion_in_the_larger_cell_cm-1": {"(ζ, 0, 0)": {"ζ = 0": [0, 0, 0, 56, 61, 61, 68, 68, 80, 84, 84, 96, 99, 101, 104, 106, 106, 106, 108, 109, 110, 110, 112, 115, 117, 143, 158, 158, 175, 175, 186, 186, 190, 190, 215, 224], "ζ = 1/4*": [25, 29, 46, 57, 57, 63, 69, 74, 76, 80, 83, 93, 93, 95, 100, 101, 104, 105, 105, 110, 112, 112, 113, 117, 123, 141, 162, 164, 176, 177, 181, 183, 187, 188, 216, 223], "ζ = 1/2": [45, 45, 51, 51, 69, 69, 73, 73, 80, 80, 82, 82, 90, 90, 97, 97, 102, 102, 103, 103, 112, 112, 116, 116, 134, 134, 171, 171, 175, 175, 181, 181, 183, 183, 219, 219]}, "(ζ, ζ, 0)": {"ζ = 0": [0, 0, 0, 56, 61, 61, 68, 68, 80, 84, 84, 96, 99, 101, 104, 106, 106, 106, 108, 109, 110, 110, 112, 115, 117, 143, 158, 158, 175, 175, 186, 186, 190, 190, 215, 224], "ζ = 1/4*": [32, 35, 57, 59, 63, 66, 68, 73, 78, 78, 81, 82, 95, 95, 102, 102, 102, 105, 105, 110, 111, 112, 112, 118, 126, 139, 157, 171, 173, 173, 180, 183, 185, 190, 217, 222], "ζ = 1/2": [54, 54, 61, 61, 62, 62, 66, 66, 77, 77, 82, 82, 97, 97, 104, 104, 106, 106, 108, 108, 114, 114, 114, 114, 133, 133, 158, 158, 167, 167, 185, 185, 190, 190, 220, 220]}, "(0, 0, ζ)": {"ζ = 0": [0, 0, 0, 56, 61, 61, 68, 68, 80, 84, 84, 96, 99, 101, 104, 106, 106, 106, 108, 109, 110, 110, 112, 115, 117, 143, 158, 158, 175, 175, 186, 186, 190, 190, 215, 224], "ζ = 1/4*": [30, 30, 50, 53, 53, 66, 67, 78, 78, 84, 84, 89, 90, 101, 102, 103, 103, 105, 105, 107, 109, 115, 118, 120, 144, 154, 160, 160, 177, 177, 182, 182, 190, 190, 208, 214], "ζ = 1/2": [44, 44, 50, 50, 54, 63, 81, 82, 82, 88, 89, 89, 92, 93, 97, 97, 98, 98, 103, 107, 109, 119, 122, 124, 168, 168, 169, 169, 174, 176, 186, 186, 188, 188, 192, 193]}}, "density_of_states": {"bin_width_cm-1": 20, "percent_of_modes": [0, 1, 12, 11, 20, 22, 2, 3, 13, 11, 4, 0]}, "mean_frequency_cm-1": 116, "mean_frequency_by_element_cm-1": {"Mn": 164, "Sn": 93}, "debye_temperature_of_the_mean_frequency_K": 223, "widest_gap_cm-1": 0, "zero_point_energy_meV_per_atom": 21.6, "vibrational_free_energy_meV_per_atom": {"50 K": 21, "100 K": 14, "200 K": -12, "298 K": -51, "600 K": -212, "1000 K": -486}, "vibrational_entropy_J_per_K_mol_atoms": {"50 K": 6.5, "100 K": 17.5, "200 K": 32.6, "298 K": 42.1, "600 K": 59.2, "1000 K": 71.9}, "isochoric_heat_capacity_J_per_K_mol_atoms": {"50 K": 11.6, "100 K": 19.5, "200 K": 23.3, "298 K": 24.2, "600 K": 24.8, "1000 K": 24.9}, "isochoric_specific_heat_at_298_K_J_per_g_K": 0.248, "mean_on_site_force_constant_N_per_m": {"Mn": 92, "Sn": 68}, "rms_displacement_along_one_axis_at_298_K_Å": {"Mn": 0.091, "Sn": 0.104}, "rms_displacement_along_one_axis_at_0_K_Å": {"Mn": 0.046, "Sn": 0.042}, "rms_displacement_by_axis_at_298_K_Å": {"Mn": {"c": 0.089, "perpendicular to c": 0.091}, "Sn": {"c": 0.108, "perpendicular to c": 0.102}}}, "measured": ["Measured: standard entropy 130.9 J/(mol K) (tetragonal, 298 K)."], "ground_state": {"method": "r²SCAN", "program": "dft", "energy_above_hull_meV_per_atom": 49, "magnetic_order": "antiferromagnetic"}, "notes_on_the_results": {"notes": ["At Γ the optical modes are at 56, 61 (×2), 68 (×2), 80, 84 (×2), 96, 99, 101, 104, 106, 106 (×2), 108, 109, 110 (×2), 112, 115, 117, 143, 158 (×2), 175 (×2), 186 (×2), 190 (×2), 215 and 224 cm⁻¹.", "On the zone's boundary, where a wave doubles the cell, the lowest mode at each point is 44 cm⁻¹ at q = (0, 0, 1/2), 45 cm⁻¹ at q = (1/2, 0, 0), 48 cm⁻¹ at q = (1/2, 1/2, 1/2), 50 cm⁻¹ at q = (1/2, 0, 1/2) and 54 cm⁻¹ at q = (1/2, 1/2, 0). The softest has 95% of its kinetic energy on Sn, and moves the atoms mostly perpendicular to c. Sn moves furthest.", "The spectrum has no gap wider than 6 cm⁻¹.", "The forces are those of its calculated antiferromagnetic order at 0 K.", "The dispersion's lines are in the reciprocal axes of the conventional cell, and run from Γ up to the wave that doubles the cell in which modes are counted, so each point also has the modes that are folded onto it. A point with * is interpolated, which is least sure for the lowest branches, and can make a real mode imaginary.", "The remaining notes are on the crystal's structure and ground state.", "Its volume ends 6% larger than in the measured structure from which it began, which is beyond the usual error.", "In its magnetic order, a distortion shifts atoms by up to 0.03 Å, which is averaged out in the structure that is given."]}, "run_times": {"this_property": ["r²SCAN single point, 10 runs (24 atoms, 192 k-points, spin-polarised): 33 s to 4.6 min each on 16 vCPUs (AMD EPYC), summing to 26 min.", "r²SCAN single point, 17 runs (48 atoms, 96 k-points, spin-polarised): 2.5 to 3.8 min each on 32 vCPUs (AMD EPYC), summing to 50 min.", "phonopy, phonon spectrum and thermal properties from given force constants (12 atoms): 2 s on 4 vCPUs (AMD EPYC).", "phonopy, phonon density of states from given force constants (12 atoms): 2 s on 4 vCPUs (AMD EPYC).", "phonopy, phonon dispersion from given force constants (12 atoms): 2 s on 4 vCPUs (AMD EPYC).", "Together these used 34 vCPU-hours."]}}